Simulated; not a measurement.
{"formula": "KPuP2S7", "space_group": "P2_1/c", "property": "relaxed structure and formation energy", "method": {"name": "r²SCAN", "program": "dft", "known_error": "On compounds of Pa to Cm in our tests, with or without rVV10, it missed over 50 measured formation enthalpies by 0.07 to 0.08 eV per atom and 147 volumes by 2.2% on average."}, "notes": ["A learned potential took the relaxation's first steps, and DFT finished it. No distortion of lower symmetry was looked for, except any that an order of spins or orbitals brings, so the crystal may be unstable against one.", "The values with spin–orbit coupling rest on a further run, with no atom moved and the spins started along c. All the others leave it out. With Pa to Cm we haven't tested the coupling's effect on the formation energy against measurement, and it can differ much between functionals and between programs.", "The hull is built from a list of measured and predicted phases of these elements, in the same method. Most of those were relaxed by a learned potential and then loosely by DFT, which in a few left the potential's cell as it was.", "In our tests the cohesive energies of Th to Cm missed by up to 1 eV per atom.", "The density takes Pu's mass number as 244.", "A label such as P1 counts that element's sites, in the structure's order.", "Our list of phases has no other structure of this formula, so none was compared.", "A partly filled 5f shell has several states in r²SCAN, and a calculation can end in one that is up to 0.1 eV per atom above the lowest, with another gap and another ranking of the magnetic orders.", "The moments on plutonium are the spins alone, without the orbital moment, which opposes the spin and is usually as large or larger. The real moments on plutonium, and their order, may be quite different, or they may vanish. With five 5f electrons plutonium's real moment is about 1 μB at most, and with six it is zero, so a larger spin here doesn't mean a larger real moment.", "Plutonium has no stable isotope, so this crystal is radioactive.", "With spin–orbit coupling a gap in r²SCAN is usually too narrow, so it needn't be nearer the real one than the gap without.", "r²SCAN can choose the wrong magnetic order, or give one to a crystal that really has none."], "caution": "Some of these results are doubtful; see the notes after them.", "values": {"formation_energy_eV_per_atom": -1.015, "energy_above_hull_meV_per_atom": 0, "cohesive_energy_eV_per_atom": 3.88, "band_gap_eV": 0.91, "gap_is_direct": false, "least_direct_gap_eV": 0.94, "density_g_per_cm3": 3.45, "volume_Å3_per_atom": 24.91, "magnetic_order": "ferromagnetic", "kind_of_order_is_decided_in_this_method": false, "net_moment_μB_per_formula_unit": 5.0, "formation_energy_with_spin_orbit_eV_per_atom": -1.004, "band_gap_with_spin_orbit_eV": 0.81, "dimensions_of_bonding": 3, "is_polar": false, "nearest_neighbours_Å": {"P–S": 2.01, "Pu–S": 2.88, "K–S": 3.28}, "neighbours": {"K": "9 S at 3.28 to 3.92 Å [1 more S at 4.46 Å]", "Pu": "8 S at 2.88 to 3.05 Å", "P1 and P2": "4 S at 2.01 to 2.14 Å", "S1, S3 and S5": "1 P at 2.01 to 2.03 Å, 1 Pu at 2.88 to 2.95 Å and 2 K at 3.28 to 3.53 Å", "S2": "1 P at 2.01 Å, 1 Pu at 2.94 Å and 2 K at 3.41 and 3.92 Å", "S4": "2 P at 2.13 and 2.14 Å (111° apart) and 1 K at 3.47 Å", "S6 and S7": "1 P at 2.03 Å and 2 Pu at 2.94 to 3.05 Å"}, "shortest_distances_of_other_pairs_Å": {"K–P": 4.11}, "lowest_mixture_of_other_formulas": [{"formula": "PuPS4", "space_group": "P2_1/c", "share_of_atoms": 0.545, "formation_energy_eV_per_atom": -1.118, "structure_is_by_analogy": true}, {"formula": "K2P2S6", "space_group": "Immm", "share_of_atoms": 0.455, "formation_energy_eV_per_atom": -0.795, "structure_is_from": "the Materials Project"}], "energy_above_that_mixture_meV_per_atom": -44}, "measured": ["Measured at an unlisted temperature: a = 9.641 Å, b = 12.255 Å, c = 9.015 Å and β = 90.22° (Hess et al., Journal of the American Chemical Society 124, 1327, 2002; COD 4124500). The relaxed volume is 2.9% larger. In the measured cell, the relaxed fractional coordinates put every atom within 0.08 Å of its measured place.", "Measured: volume 24.21 Å³/atom (diffraction)."], "structure": {"cell": {"a": 9.789, "b": 12.351, "c": 9.064, "beta": 90.4}, "sites": [["K", "4e", 0.1003, 0.1938, 0.1317], ["Pu", "4e", 0.3591, 0.6408, 0.6099], ["P", "4e", 0.2269, 0.6014, 0.9784], ["P", "4e", 0.3117, 0.0385, 0.804], ["S", "4e", 0.132, 0.7084, 0.1105], ["S", "4e", 0.1344, 0.5554, 0.7901], ["S", "4e", 0.1642, 0.5222, 0.4337], ["S", "4e", 0.2483, 0.0537, 0.5802], ["S", "4e", 0.3497, 0.1957, 0.8526], ["S", "4e", 0.4114, 0.6664, 0.929], ["S", "4e", 0.4796, 0.5571, 0.3227]], "relaxed_in": "r²SCAN", "before_relaxation": {"source": "a measured one from the Crystallography Open Database", "space_group": "P2_1/c", "cell": {"a": 9.641, "b": 12.255, "c": 9.015, "beta": 90.22}, "sites": [["K", "4e", 0.1071, 0.1936, 0.1314], ["Pu", "4e", 0.3563, 0.6429, 0.6082], ["P", "4e", 0.2226, 0.6001, 0.9774], ["P", "4e", 0.3133, 0.0371, 0.8019], ["S", "4e", 0.1254, 0.7062, 0.1119], ["S", "4e", 0.127, 0.555, 0.7898], ["S", "4e", 0.1621, 0.5244, 0.4296], ["S", "4e", 0.2502, 0.0555, 0.5785], ["S", "4e", 0.3508, 0.1949, 0.8548], ["S", "4e", 0.4095, 0.6669, 0.9275], ["S", "4e", 0.4837, 0.5596, 0.3196]]}}, "notes_on_the_results": {"notes": ["Through its 8 S, Pu shares edges with 1 Pu and 4 P, and corners with 2 Pu. Through its 4 S, each P shares edges with 2 Pu, and a corner with 1 P (P–S–P 111°). That count leaves out K.", "The formation energy is relative to bcc K, distorted δ-Pu (not its usual form, antiferromagnetic in r²SCAN, unlike the real metal), black P (measured enthalpies usually start from red P or else from white P, which lies higher) and orthorhombic S₈.", "The relaxed crystal is itself among the listed phases, one from the Materials Project, and the Materials Project or the COD lists a sample in its space group.", "The magnetic order is undecided, since the lowest states are too close to rank with confidence.", "The band gap is indirect, from the zone-boundary point k = (0.5, 0, 0) to a point near k = (0.39, 0, −0.39). At their nearest, the two edges' k-points lie 0.28 Å⁻¹ apart. Both edges of the gap belong to the majority spin. The least direct gap within one spin lies at a point near k = (0.44, 0, −0.22). r²SCAN puts the filled 5f levels of plutonium too high and the empty ones too low, so the real gap may be much wider than r²SCAN's. Here k is in the reciprocal axes of the conventional cell.", "Its band edges weren't searched for again with spin–orbit coupling, so its gap with that may be too wide."]}, "run_times": {"relaxation_and_ground_state": ["The learned potential PET-OMat, first guess at the structure, which DFT may not use (44 atoms): 15 s on 4 vCPUs (AMD EPYC).", "r²SCAN single point, 20 runs (spin-polarised): from 63 s (44 atoms, 24 k-points, light settings) to 6.2 min (44 atoms, 32 k-points) on 16 vCPUs (AMD EPYC), summing to 51 min.", "r²SCAN relaxation (44 atoms, 24 k-points, spin-polarised, 7 steps): 10 min on 16 vCPUs (AMD EPYC).", "r²SCAN single point with band energies, 3 runs (44 atoms, spin-polarised): from 1.9 min (12 k-points, bands at 18 k-points) to 5.9 min (32 k-points, bands at 64 k-points) on 16 vCPUs (AMD EPYC), summing to 11 min.", "r²SCAN+SOC single point with band energies (44 atoms, 12 k-points, bands at 18 k-points): 28 min on 16 vCPUs (AMD EPYC).", "Together these used 27 vCPU-hours."]}}